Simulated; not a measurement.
{"formula": "CuPtSe4", "space_group": "P2/m", "property": "optical response and colour of a metal", "method": {"name": "r²SCAN", "program": "dft", "known_error": "In our tests on 21 metals, its reflectance near 633 nm missed the measured one by 4 percentage points in the median, but by 19 to 28 in copper, TiN and AuAl₂, and in an earlier test by 38 in VN."}, "notes": ["The spectrum is that of independent particles, without local fields or spin–orbit coupling. The free electrons' damping isn't calculated, but taken as 0.1 eV. The transitions between bands are smeared by 0.1 eV, and their lifetimes, which would smooth peaks and dips, are left out.", "A reflectance is a flat surface's at normal incidence, and the colour is that of its mirror reflection in daylight. They and ε are means over polarisations. The film is free-standing and has that mean ε, and the sunlight is AM1.5G. The sphere is far smaller than the wavelength, and a value for a range is a mean over photon energy.", "The lowest plasmon is taken as the first energy at which ε₁ rises through zero with an ε₂ under 2, or under 5 if that zero is sharp. The strongest peak of energy loss can lie far higher. Over 8 eV ε₁ often grazes zero, so the plasmon can be many eV wide, and another zero could have counted. Its energy hasn't been tested against measurement."], "values": {"unscreened_plasma_energy_of_free_electrons_eV": 3.21, "least_unscreened_plasma_energy_over_polarisations_eV": 2.27, "polarisation_of_plasmon_and_onset": "in the direction in which the crystal conducts best", "lowest_plasmon_eV": 20.32, "interband_onset_eV": null, "reflectance_percent": {"450 nm": 49, "550 nm": 52, "633 nm": 52, "650 nm": 52}, "permittivity_at_633_nm": {"ε1": 5.8, "ε2": 17}, "interband_ε2": {"0.5 eV": 37, "0.75 eV": 12, "1 eV": 18, "1.25 eV": 21, "1.5 eV": 19, "2 eV": 17, "3 eV": 15, "5 eV": 5.3}, "colour_CIELAB": {"L*": 77, "a*": -1, "b*": 2, "C*": 2}, "sunlight_absorbed_by_an_opaque_piece_percent": 48, "daylight_through_a_10_nm_film_percent": 27, "width_of_hyperbolic_range_eV": 0.12, "absorption_of_a_small_sphere_in_water_um2_per_um3": {"400 to 700 nm": 17, "700 to 1350 nm": 4.6}, "mean_interband_ε2_from_800_to_2500_nm": 19}, "structure": {"cell": {"a": 4.88, "b": 3.672, "c": 6.978, "beta": 92.9}, "sites": [["Cu", "1a", 0, 0, 0], ["Pt", "1f", 0, 0.5, 0.5], ["Se", "2m", 0.302, 0, 0.3815], ["Se", "2n", 0.2149, 0.5, 0.8368]], "relaxed_in": "r²SCAN", "starting_structure": "a calculated one from the Alexandria database"}, "ground_state": {"method": "r²SCAN", "program": "dft", "energy_above_hull_meV_per_atom": 63, "magnetic_order": "none"}, "notes_on_the_results": {"notes": ["The free electrons' plasma energy is 3.21 eV (3.7 along b, 3.4 at 41° from a and 2.3 at 44° from c). The plasmon is given for light polarised in the direction in which the crystal conducts best. That polarisation's ε₁ first rises through zero at 0.73 eV, but with an ε₂ of 15 that is too damped to count as a plasmon. The lowest zero that is sharp, or has little loss, is the plasmon at 20.32 eV.", "Up to 8 eV, the mean ε₂ of the transitions between bands has local peaks of 22 at 1.2 eV and 6.0 at 6.8 eV. For light polarised in the direction in which the crystal conducts best, the ε₂ of the transitions between bands is already over 1 at 0.3 eV, the lowest energy that is looked at, so no onset is given. A clear window, in which it stays under 1 just above the plasmon, is looked for only where the plasmon lies under 5 eV.", "At 633 nm, by axis, ε is −2.3 + 17i at 32° from a, −1.9 + 17i along b and 22 + 15i at 35° from c. Depending on the polarisation, the reflectance runs from 47 to 54%, a contrast of 7 points.", "The absorption of a small sphere of it in water has no strong, clear peak between 0.5 and 5 eV, but rises to 70 μm² per μm³ by 5 eV. The sphere's plasmon needs ε₁ near −3.5 and a small ε₂.", "From 0.69 eV to 0.81 eV the crystal is hyperbolic: ε₁ is negative for one polarisation and positive for another, and in both larger in size than ε₂. The loss matters least at 0.73 eV, where ε is −30 + 24i at 35° from a and 9.6 + 7.4i at 38° from c. Its lower end is set by the positive ε₁, and just beyond it ε is 7.6 + 8.0i at 38° from c. Its upper end is set by the negative ε₁, and just beyond it ε is −16 + 16i at 34° from a."]}, "run_times": {"this_property": ["r²SCAN single point with independent-particle optics (6 atoms, 486 k-points, 93 bands, k·p interpolation between the k-points): 93 s on 4 vCPUs (AMD EPYC)."]}}